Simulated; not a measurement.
{"formula": "UOsB4", "space_group": "Cmmm", "property": "plasma frequency and Fermi velocity", "method": {"name": "r²SCAN", "program": "The DFT code and BoltzTraP2 26.3.1", "known_error": "In our tests on 28 metals, its plasma frequencies missed the measured ones by 13% in the median and were mostly too high, most of all in the magnets Fe and FeSn, at 1.7 and 2.6 times the measured."}, "notes": ["BoltzTraP2 interpolated the bands from 13326 irreducible k-points. The sums over the Fermi surface are at 300 K, without spin–orbit coupling. The plasma frequency is Drude's, unscreened. All electrons are taken to have one mean free path λ, which isn't calculated. Correlations that make electrons heavier are left out.", "In reality an actinide's 5f bands are much changed by spin–orbit coupling and by correlation, which are left out, so these figures are only a rough guide wherever those bands reach the Fermi level.", "These are the figures of the magnetic order that is given, and can change much with that order.", "The remaining notes are on the crystal's structure and ground state.", "A partly filled 5f shell has several states in r²SCAN, and a calculation can end in one that is up to 0.1 eV per atom above the lowest, with another gap and another ranking of the magnetic orders. In our tests, r²SCAN's volumes for metals with moments on uranium ran from 4% too small to 7% too large.", "DFT can miss strong correlation in the 5f bands of uranium, so the real states at the Fermi level may be quite different.", "r²SCAN can give a metal moments that are too large, or that the real one lacks, and can choose the wrong order."], "caution": "The crystal's structure or ground state is in some doubt; see the notes after the results.", "structure": {"cell": {"a": 7.351, "b": 9.446, "c": 3.55}, "sites": [["U", "4i", 0, 0.2004, 0], ["Os", "4g", 0.3104, 0, 0], ["B", "4h", 0.1213, 0, 0.5], ["B", "4j", 0, 0.4078, 0.5], ["B", "8q", 0.2227, 0.3411, 0.5]], "relaxed_in": "r²SCAN", "starting_structure": "a calculated one from the Materials Project"}, "values": {"plasma_frequency_eV": 2.3, "rms_fermi_velocity_1e5_m_per_s": 2.15, "resistivity_times_mean_free_path_1e-16_ohm_m2": 23.6, "lowest_plasma_frequency_eV": 2.14, "highest_plasma_frequency_eV": 2.47, "resistivity_times_mean_free_path_along_best_axis_1e-16_ohm_m2": 20.6, "resistivity_times_mean_free_path_along_worst_axis_1e-16_ohm_m2": 26.7}, "ground_state": {"method": "r²SCAN", "program": "dft", "energy_above_hull_meV_per_atom": 0, "magnetic_order": "antiferromagnetic"}, "notes_on_the_results": {"notes": ["The plasma frequency is 2.47 eV along a, 2.27 along b and 2.14 along c, with a root mean square of 2.30. On their own k-mesh, these sums have 0.45 states per eV and atom at the Fermi level.", "The resistivity times λ is 20.6 × 10⁻¹⁶ Ω m² along a, 24.3 along b and 26.7 along c, with a harmonic mean of 23.6.", "The remaining notes are on the crystal's structure and ground state.", "The ground state's moments on uranium are the spins alone, without the orbital moments that spin–orbit coupling brings. The real moments on uranium, and their order, may be quite different, and in many such metals they vanish.", "In its magnetic order, a distortion shifts atoms by up to 0.01 Å, which is averaged out in the structure that is given."]}, "run_times": {"this_property": ["r²SCAN single point with band energies, 45 runs (24 atoms, 432 k-points, spin-polarised): from 2.4 min (bands at 90 k-points) to 4.4 min (bands at 555 k-points) on 16 vCPUs (AMD EPYC), summing to 2.6 h.", "BoltzTraP2, band interpolation and Boltzmann transport, 4 runs (24 atoms, 18 bands): from 5 s (90 irreducible k-points) to 16 s (1,712 irreducible k-points) on 4 vCPUs (AMD EPYC), summing to 34 s.", "BoltzTraP2, band interpolation and Boltzmann transport, 2 runs (24 atoms, 18 bands): 1.7 min (4,746 irreducible k-points) and 9.2 min (13,326 irreducible k-points) on 32 vCPUs.", "Together these used 48 vCPU-hours."]}}